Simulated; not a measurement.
{"formula": "Mg2Ge3O8", "space_group": "C2/m", "property": "point defect", "of": {"defect": "Mg vacancy"}, "method": {"name": "r²SCAN supercell at one k-point, searched from several starting structures in PBEsol, corrected for its size, and set against HSE06's band edges", "program": "VASP 6.6.1, with our DFT code for the band edges and the permittivity, and pydefect 0.10.1 for the correction", "known_error": "This sort of defect wasn't checked systematically, but donors' levels deeper than 0.1 eV were 0.4 eV from measured ones on average, and anion vacancies' 0.6 eV, and localised holes were up to 0.8 eV too deep; formation energies were 0.5 eV off for Schottky and Frenkel pairs, nearly all in halides, and a like calculation of neutral oxygen vacancies was 0.8 eV off."}, "notes": ["Charges from +4 to −2 were calculated, in a supercell of 78 atoms whose images lie 9.8 Å apart. There, at one mean-value k-point, away from Γ, VASP relaxed 49 defect structures with PBEsol, and then, with r²SCAN, the best at each charge that the defect held. A relaxation stops, often at its first step in the second functional, once it is predicted to gain under 4 meV more in the first or 8 meV in the second, and that gain is counted. One that runs out of steps may have up to 50 meV left. The size correction (after Kumagai and Oba) uses a static permittivity of 7.5 to 10.8 by axis.", "The remaining notes are on the crystal's structure and ground state.", "The gap in r²SCAN is typically 20 to 30% too narrow, by our tests."], "caution": "Some of these results are doubtful; see the notes after them.", "structure": {"cell": {"a": 9.912, "b": 5.691, "c": 4.882, "beta": 102.67}, "sites": [["Mg", "4i", 0.2874, 0, 0.8953], ["Ge", "2a", 0, 0, 0], ["Ge", "4h", 0, 0.2603, 0.5], ["O", "4i", 0.0999, 0, 0.3728], ["O", "4i", 0.3946, 0, 0.5992], ["O", "8j", 0.1135, 0.2262, 0.8697]], "relaxed_in": "r²SCAN", "starting_structure": "a calculated one from the Alexandria database"}, "values": {"host_band_gap_eV": 5.32, "stable_charges": null, "transition_levels": [{"charges": "0/-1", "above_valence_band_eV": null, "below_conduction_band_eV": null}, {"charges": "-1/-2", "above_valence_band_eV": 2.42, "below_conduction_band_eV": 2.89, "kind": "hole localised at the defect"}], "formation_energy_with_fermi_level_at_valence_band_top_eV": {"+4": 2.28, "+2": 2.67, "0": null, "-1": 5.85, "-2": 8.28}, "formation_energy_with_fermi_level_in_mid_gap_eV": 2.96, "growth_for_these_energies": {"favours_the_defect": "most", "chemical_potentials_from_elements_at_0_K_eV": {"Mg": -5.2}, "in_equilibrium_with": ["the phases into which the crystal would decompose, in its place", "O₂ gas at 1000 K and 1 bar", "solid GeO₂ from the Materials Project", "solid MgGeO₃ from the Materials Project"]}, "opposite_growth": {"chemical_potentials_from_elements_at_0_K_eV": {"Mg": -3.58}, "in_equilibrium_with": ["the phases into which the crystal would decompose, in its place", "elemental Ge", "solid GeO₂ from the Materials Project", "solid MgGeO₃ from the Materials Project"], "adds_to_formation_energy_eV": 1.63}, "unpaired_electrons": {"-1": 1, "-2": 0}, "capture_of_a_carrier": {"charge_before": -1, "captures": "electron", "zero_phonon_line_eV": 2.89, "relaxation_energy_eV": 1.22, "mean_phonon_energy_meV": 72, "huang_rhys_factor": 17.1, "classical_barrier_to_nonradiative_capture_eV": 0.57, "emission_peak_if_radiative_eV": 1.67, "emission_width_at_300_K_eV": 0.74}}, "ground_state": {"method": "r²SCAN", "program": "our DFT code", "energy_above_hull_meV_per_atom": 37, "magnetic_order": "none"}, "notes_on_the_results": {"notes": ["Aligned by the mean electrostatic potential, HSE06's valence-band top lies 0.87 eV below r²SCAN's, and its conduction-band bottom 0.32 eV above r²SCAN's, whose gap is 4.13 eV with the supercell's settings. Unless it is said below, a deep level stays put while those edges move, so its depth changes by that edge's shift.", "The level (0/−1) isn't given: a further hole may well be held like the one before it, but this method can't show how deeply. At the level (−1/−2) the hole is localised on a single O (one with 2 Ge neighbours). Its energy is taken from the orbital that it empties, in the distorted cell with that orbital filled, since r²SCAN would spread it out, and moves with the valence-band top from r²SCAN to HSE06.", "At a charge of −2, its 5 nearest O (at first 1.97 to 2.13 Å away) move about 0.1 Å outwards. At a charge of +2, with two unpaired electrons and 72% of the atoms' spin on two O, one O atom nearby moves 1.8 Å, into the empty site, and then has 1 O at 1.27 Å. At a charge of +4, one O atom nearby moves 1.9 Å, into the empty site, and then has 2 O at 1.26 to 1.46 Å, while one other O atom moves 1.1 Å towards the site. At a charge of −1 the defect has the localised hole. 84% of its orbital is on one O. The O's 2 bonds to Ge, of 1.80 Å, lengthen by 0.12 Å.", "These energies put the crystal 37 meV per atom above its competing phases of other formulas, so it is taken as level with them, which narrows the chemical potentials' range or fixes them.", "At a charge of −1 the defect can capture an electron from the conduction-band bottom, which frees 2.89 eV. The atoms then move, by 1.4 amu^½ Å in mass-weighted distance, and give 1.22 eV to phonons, so the emission peaks at 1.67 eV. Of that relaxation, 0.40 eV is the correction for the cell's size, mostly for the ions' polarisation beyond it. The motion and its forces are only those within the cell. By the forces that set off that motion, the phonons' mean energy is 72 meV, and so the Huang–Rhys factor is 17. That makes the band 0.70 eV wide at half its height in the cold, and 0.74 eV at 300 K. The two states' parabolas cross 0.57 eV up, which is the classical barrier to capture without light. Any error in HSE06's gap passes into these energies. Stiff modes rule the phonons' mean energy, so the Huang–Rhys factor is a lower bound. In our tests in GaN, this method's emission peaks were 0.15 to 0.9 eV too low.", "At a charge of +4 at least one starting structure didn't settle, or rearranged the whole cell, and is left out. At a charge of 0 or above, the vacancy's holes can bond the anions around it in many ways. So further starting structures brought those anions together, or moved one towards the empty site. The most promising new structures, if any, were also relaxed in r²SCAN, and count where it finds them clearly lower. A still lower one isn't ruled out.", "Where this defect's charge is +4, +2 or +1, an atom has left its site, or a carrier lies some way off, so the defect has no clear centre. The size correction's point charge is then put at whichever of several places, among the defect's parts, makes the correction largest. One point charge describes so extended a defect only roughly, so those energies and their levels are less sure.", "These further numbers aren't settled. States at a charge of +3 and 0 aren't counted, since this method can't put a further, loosely held hole on the same footing as the trapped first one. If they are counted, then by r²SCAN's own states, at +4, +3, +2, +1, 0, −1 and −2, without the trapped one, (+4/+3) lies 0.06 eV inside the valence band, (+3/+2) lies 0.45 eV above the valence-band top, (+1/−2) lies 1.47 eV above the valence-band top and the metastable (0/−1) lies 1.57 eV above the valence-band top. A carrier in a wide orbital is counted from its band edge there, and moves with it from r²SCAN to HSE06. The energy of so spread a hole depends on the cell. At its one k-point, the perfect crystal's highest filled level lies 0.07 eV below the valence-band top.", "With the Fermi level at the valence-band top, Ge on Mg's site and a distant vacancy of Ge together cost 1.1 eV less, so there this vacancy may turn into such a pair. By this method a hole also traps itself in the perfect crystal, by 0.92 eV, so no more than the rest of its depth binds it to the defect. Whether a charge more positive than 0 is stable isn't known, since that turns on an energy that this method can't give.", "These numbers aren't settled, and are only for information. The charges that came out stable are +4, +2, −1 and −2. With the Fermi level at the valence-band top, the formation energy came out at 3.85 eV at a charge of +1 and 5.60 eV or less at 0. A bound isn't a run's energy, but that of the next charge with a weakly bound carrier added. Counted from the valence-band top, the runs put the level (+4/+2) at 0.19 eV and the level (+2/−1) at 1.06 eV.", "O₂ is taken as no richer than at 1000 K and 1 bar, and all else is at 0 K. With the Fermi level less than 1.18 eV below the conduction-band bottom its energy is below zero, so it would form until it had pushed the Fermi level back.", "The size correction reaches 2.5 eV, so the energy at a charge of +4 is less sure. Each charge's spin was chosen at a k-point that splits degenerate levels, and in PBEsol unless another came close there, so a higher one may be the true one. Only the nearest neighbours are listed, so longer bonds may be left out. HSE06 often makes so wide a gap too narrow, by a few tenths of an eV or, in the widest, by over 2 eV, so levels may lie further from one edge or both than is given, and one just inside the true gap may be missed. The edges' error also passes into the formation energies of charged states, and of those with a shallow or localised carrier."]}, "run_times": {"this_property": ["Our DFT code, r²SCAN single point (13 atoms, 64 k-points): 5 s on 4 vCPUs (AMD EPYC 9R45).", "Our DFT code, HSE06 single point with band energies (13 atoms, 48 k-points, bands at 1 k-point): 29 s on 16 vCPUs (AMD EPYC).", "Our DFT code, r²SCAN single point with band energies (13 atoms, 150 k-points, bands at 4 k-points): 8 s on 4 vCPUs (Intel Xeon Platinum 8488C).", "Our DFT code, r²SCAN DFPT Γ-point phonons, permittivity and Born charges with their ground state (13 atoms, 64 k-points, further k-points of its own for the field's response): 82 s on 4 vCPUs (Intel Xeon Platinum 8259CL).", "pydefect, finite-size charge corrections, 57 runs: 2 to 4 s each on 4 vCPUs (AMD EPYC), summing to 2.5 min.", "Its runs, timed or not, include those on the perfect crystal, and any on an element, but not those behind its hull of competing phases."]}}